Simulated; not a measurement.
{"formula": "SrPtIn2", "space_group": "Cmcm", "property": "electron–phonon coupling and superconductivity", "method": {"name": "Harmonic phonons and their coupling to the electrons by linear response in PBEsol, with spin–orbit coupling, and then the isotropic Eliashberg equations, with an assumed μ* of 0.13, the conventional value (arXiv:cond-mat/9604124), which we take at the phonons' root mean square energy", "program": "dft", "known_error": "In our tests on 11 heavy superconductors it gave 0.4 to 3.4 times the measured transition temperatures, and typically 0.8 times."}, "notes": ["The mesh of phonons stands for a supercell 13 Å wide. The electrons' smearing of 0.4 eV, with which the phonons were calculated, can hide a weak charge-density wave. For the sums over the Fermi surface, the phonons and their coupling were interpolated onto a much denser mesh.", "With an eighth of the points on the mesh for the Fermi surface, λ comes out within 1%. The full mesh's density of states is within 3% of the converged one. The phonons' own mesh wasn't refined. At q = (0, 0, 0.5), q = (0, 1, 0.5) and q = (0.5, 0.5, 0) in the reciprocal axes of the cell that is given, where a distortion would double the primitive cell, the phonons are merely interpolated, so an instability there could be missed.", "A transition temperature of zero means that none was found down to 0.1 K.", "It's in PBEsol since we don't run r²SCAN's linear response with spin–orbit coupling."], "caution": "Some of these results are doubtful; see the notes after them.", "structure": {"cell": {"a": 4.492, "b": 11.007, "c": 7.953}, "sites": [["Sr", "4c", 0, 0.0606, 0.25], ["Pt", "4c", 0, 0.7796, 0.25], ["In", "8f", 0, 0.3469, 0.0542]], "relaxed_in": "r²SCAN", "starting_structure": "a calculated one from the Materials Project"}, "values": {"electron_phonon_coupling_lambda": 0.31, "lambda_by_the_element_that_moves": {"Sr": 0.07, "Pt": 0.09, "In": 0.15}, "three_lowest_branches_share_of_lambda_percent": 25, "most_strongly_coupled_share_of_the_zone_that_gives_half_of_lambda_percent": 47, "superconducting_temperature_K": 0.0, "superconducting_temperature_at_other_mu_star_K": {"0.10": 0, "0.16": 0}, "superconducting_temperature_anisotropic_K": 0.0, "sommerfeld_coefficient_with_phonon_enhancement_mJ_per_K2_per_mol_of_formula_units": 5.3, "states_of_both_spins_at_fermi_level_per_eV_per_atom": 0.43, "plasma_energy_eV": 4.0, "root_mean_square_fermi_speed_1e6_m_per_s": 0.58, "coupling_weighted_logarithmic_mean_phonon_energy_meV": 10, "coupling_weighted_root_mean_square_phonon_energy_meV": 12, "lambda_times_mean_square_phonon_energy_meV2": 44, "phonon_energy_below_which_half_of_lambda_lies_meV": 11, "highest_phonon_energy_meV": 21}, "ground_state": {"method": "r²SCAN", "program": "dft", "energy_above_hull_meV_per_atom": 0, "magnetic_order": "none"}, "notes_on_the_results": {"notes": ["The values aren't for the structure given, but for the one to which it relaxes again in PBEsol without spin–orbit coupling, where its volume is 3.2% smaller."]}, "run_times": {"this_property": ["PBEsol single point, 2 runs (8 atoms): 6 s (48 k-points) and 16 s (540 k-points) on 4 vCPUs (AMD EPYC).", "PBEsol relaxation (8 atoms, 240 k-points, 6 steps): 15 s on 4 vCPUs (AMD EPYC).", "PBEsol relaxation (8 atoms, 540 k-points, 4 steps): 10 s on 16 vCPUs (AMD EPYC).", "PBEsol+SOC DFPT electron–phonon coupling with its ground state, Boltzmann resistivity and Eliashberg equations (8 atoms, 96 k-points, 12-point q-mesh, 2,592-point fine k- and q-mesh): 3.8 h on 60 vCPUs (AMD EPYC).", "Together these used 231 vCPU-hours."]}}